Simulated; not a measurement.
{"formula": "Ho2Zn17", "space_group": "R-3m", "property": "surface energy and work function", "of": {"face": "(0 1 -1 2)", "termination": "half a plane of Zn, with Ho at 0.84 Å beneath it as cut"}, "method": {"name": "r²SCAN on a slab", "program": "our DFT code", "known_error": "In our r²SCAN tests, work functions were 0.2 eV too low on average and up to 0.7 (37 faces of 16 crystals), and five elements' mean surface energies within 21% of measurement; compounds' are untested."}, "notes": ["The surface stress is rough: in our test on one face of a metal, it went from 0.8 to 1.9 N/m with the mesh and the thickness.", "The cut leaves half of one plane on each side, and a face that ends in a whole plane can have very different values.", "The cut breaks 33.9 Zn–Zn (2.54 to 2.82 Å) and 23.8 Ho–Zn (3.05 to 3.35 Å) bonds per nm², for the two new faces together.", "The slab is bare and stoichiometric. A learned potential (PET-OMat) chose its cut and starting positions, from which r²SCAN relaxed it. A reconstruction may have been missed, and no other thickness was tried.", "The remaining notes are on the crystal's structure and ground state.", "Ho is calculated as trivalent, with its 4f electrons held in the core, so their moment and levels are left out. Its PAW file is pslibrary's, regenerated with an added f projector that was set by agreement with VASP."], "values": {"surface_energy_J_per_m2": 1.39, "work_function_eV": 4.14, "tensile_surface_stress_averaged_over_directions_N_per_m": 1.3, "outer_atoms_move_out_from_slab_middle_A": {"Zn": -0.06}}, "structure": {"cell": {"a": 8.827, "c": 12.944}, "sites": [["Ho", "6c", 0, 0, 0.335], ["Zn", "6c", 0, 0, 0.0994], ["Zn", "9d", 0.5, 0, 0.5], ["Zn", "18f", 0.2967, 0, 0], ["Zn", "18h", 0.1622, 0.8378, 0.4862]], "relaxed_in": "r²SCAN", "starting_structure": "a measured one from the Crystallography Open Database", "slab": {"atoms": 57, "thickness_A": 14.8, "surface_cell": {"a": 6.68, "b": 8.83, "gamma": 90.0}}}, "ground_state": {"method": "r²SCAN", "program": "our DFT code", "energy_above_hull_meV_per_atom": 0, "magnetic_order_without_4f_moments": "none"}, "notes_on_the_results": {"notes": ["Another cut of this face gives 1.3 J/m², as the mean of its two sides."]}, "run_times": {"this_property": ["The learned potential PET-OMat, first guess at the structure, which DFT may not use (19 atoms): 12 s on 4 vCPUs (AMD EPYC).", "The learned potential PET-OMat, screening and relaxations of candidate slabs, 3 runs (at most 112 atoms): from 38 s (1 face) to 5.3 min (12 faces) on 16 vCPUs, summing to 8.1 min.", "Our DFT code, r²SCAN relaxation in a fixed cell, 7 runs (cell with vacuum): from 1.8 min (38 atoms, 36 k-points, 5 steps) to 4.4 min (57 atoms, 30 k-points, 5 steps) on 16 vCPUs (Intel Xeon), summing to 19 min.", "Our DFT code, r²SCAN single point, 11 runs: from 83 s (57 atoms, 49 k-points, cell with vacuum) to 6.1 min (76 atoms, 45 k-points, cell with vacuum) on 16 vCPUs (Intel Xeon), summing to 31 min.", "Together these used 15 vCPU-hours.", "These runs were for 7 cuts of its faces together."]}}